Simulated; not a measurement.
{"formula": "Rb3Sb2Br9", "space_group": "P-3m1", "property": "refractive index and optical absorption", "method": {"name": "r²SCAN+rVV10 by independent particles, moved to HSE06's gap, without excitons, local fields, phonons or spin–orbit coupling", "program": "dft", "known_error": "In our tests on 54 crystals with direct gaps over 1.2 eV, it missed the refractive index measured below the gap by 3% on average, while Abbe numbers were about a quarter too high, and absorption near the edge was often only half the measured."}, "notes": ["If p, d or f levels of Sb form a band edge, spin–orbit coupling mixes them, which can shrink the spread between polarisations.", "The onsets share the error of HSE06's gap. In our tests on 31 oxides and halides of Zn, Cd, Ga, In, Ge, Sn or Sb, HSE06's gap was nearly always narrower than the measured one, by 0.55 eV on average.", "The remaining notes are on the crystal's structure and ground state.", "A real form can lie above another if it is made at high pressure or temperature. DFT can also misrank two forms, as r²SCAN puts rutile above anatase, and hcp Co above bcc.", "The gap of a halide in r²SCAN+rVV10 is typically 25 to 35% too narrow, by our tests.", "With spin–orbit coupling a gap in r²SCAN+rVV10 is usually too narrow, so it needn't be nearer the real one than the gap without."], "caution": "Some of these results are doubtful; see the notes after them.", "values": {"refractive_index_at_long_wavelengths": 2.18, "electronic_permittivity": 4.76, "refractive_index_at_589_nm": 2.46, "refractive_index_at_589_nm_by_polarisation": {"across c": 2.45, "along c": 2.48}, "birefringence_at_long_wavelengths": 0.013, "birefringence_at_589_nm": 0.031, "abbe_number": null, "onset_of_direct_absorption_at_1_per_μm_eV": 2.37, "onset_above_band_gap_eV": 0.04, "onset_of_direct_absorption_at_10_per_μm_eV": 2.69, "direct_absorption_at_589_nm_per_μm": 0, "efficiency_of_an_ideal_solar_cell_0.5_μm_thick_by_direct_absorption_percent": 14.4}, "structure": {"cell": {"a": 7.736, "c": 9.597}, "sites": [["Rb", "1a", 0, 0, 0], ["Rb", "2d", "1/3", "2/3", 0.3329], ["Sb", "2d", "1/3", "2/3", 0.8072], ["Br", "3e", 0.5, 0, 0], ["Br", "6i", 0.1658, 0.8342, 0.6582]], "relaxed_in": "r²SCAN+rVV10", "starting_structure": "a calculated one from the Materials Project"}, "measured": ["The measured optical gap is 2.48 eV, at an unstated temperature, taken here to be of the form with space group P-3m1 (quoted by Hoefler et al., Monatshefte für Chemie, 2017).", "A measured optical gap includes the effect of vibrations, which usually narrow it, by as much as 1 eV in the widest gaps. The exciton's binding lowers it too, and only some calculations include that. It can lie above a calculated one where the gap is indirect or forbidden, or where it is read from a Tauc plot, which depends on the kind of transition that is assumed."], "ground_state": {"method": "r²SCAN+rVV10", "program": "dft", "energy_above_hull_meV_per_atom": 14, "magnetic_order": "none"}, "notes_on_the_results": {"notes": ["Every transition is moved up by 0.36 eV, which makes the least direct gap 2.33 eV, as in HSE06. That is also its band gap.", "The transition across r²SCAN+rVV10's least direct gap, at Γ, is allowed: its Kane energy 2|p|²/m is 2.28 eV, as a mean over polarisations (0.00 across c and 6.8 along c).", "Some polarisation reaches 1 per μm at 2.33 eV, and at 2.61 eV all of them do, a spread of 0.28 eV. By axis, it is first reached at 2.61 eV across c and 2.33 eV along c.", "Up to 9 eV, the mean ε₂, smoothed by 0.1 eV, has peaks of 6.1 at 3.1 eV, 3.8 at 4.3 eV, 4.8 at 5.2 eV and 5.5 at 8.7 eV.", "The mean index rises by 0.4146 from 656 to 486 nm, for an Abbe number of 3.5, which doesn't count, since the crystal absorbs at or near those wavelengths.", "Sunlight (AM1.5G) offers 8.5 mA/cm² above the band gap of 2.33 eV, of which a film 500 nm thick on a mirror, with no reflection at its front, absorbs 7.7. With only the radiative loss of a perfect absorber with that gap, a film's efficiency would be 14.4%.", "Spin–orbit coupling, which is left out, narrows the least direct gap by 0.11 eV, and may move the onsets by as much.", "The remaining notes are on the crystal's structure and ground state.", "The crystal lies 14 meV per atom above another structure of this formula, one from the Materials Project in space group P2_1/c."]}, "run_times": {"this_property": ["HSE06 single point with band energies (14 atoms, 18 k-points, bands at 2 k-points): 27 s on 16 vCPUs (AMD EPYC).", "r²SCAN+rVV10 single point with independent-particle optics, 2 runs (14 atoms, 36 k-points): 38 s (1 k-point for the optics, 29 empty bands) and 5.5 min (85 empty bands, k·p interpolation between the k-points) on 4 vCPUs (Intel Xeon).", "Together these used 32 vCPU-minutes."]}}